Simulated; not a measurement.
{"formula": "Ca6Zn2N", "space_group": "Fm-3m", "property": "magnetic ground state among collinear orders", "method": {"name": "r²SCAN", "program": "dft", "known_error": "On metals with no moment on V to Ni or in an f shell in our tests, it told rightly whether a magnet has a net moment or is an antiferromagnet in 4 of 7, gave moments to 7 of 18 that have no magnetic order, and made weak magnets' moments several times too large. Its competing phases and elements may have used any of our builds. Put on one zero, their energies agreed within 0.13 meV per atom in nine of ten, but about one magnetic run in fifty ended in another state."}, "notes": ["The polarisation is averaged over about 0.1 eV."], "caution": "Some of these results are doubtful; see the notes after them.", "structure": {"cell": {"a": 9.937}, "sites": [["Ca", "24e", 0.2389, 0, 0], ["Zn", "8c", 0.25, 0.25, 0.25], ["N", "4a", 0, 0, 0]], "relaxed_in": "r²SCAN", "starting_structure": "a calculated one from the Alexandria database"}, "values": {"magnetic_order": "ferromagnetic", "kind_of_order_is_decided_in_this_method": false, "net_moment_μB_per_formula_unit": 0.84, "magnetisation_T": 0.04, "spin_polarisation_at_fermi_level_percent": 9, "list_of_orders": [{"order": "parallel spins", "energy_meV_per_magnetic_atom": 0}, {"order": "no moments", "energy_meV_per_magnetic_atom": 25}]}, "ground_state": {"method": "r²SCAN", "program": "dft", "energy_above_hull_meV_per_atom": 33}, "notes_on_the_results": {"notes": ["By their coarse meshes of k-points, the list's energies can be several meV off.", "The magnetic order is undecided, since no order with opposed spins was tried. The values are for parallel spins. The moment lies between the atoms. DFT often gives a metal weak moments that the real one lacks, so this one's may not be real.", "This is the lowest state found from two collinear starts. The list's distances and energies, per Zn, are from rougher runs with fewer k-points, on the structure relaxed from parallel spins. With the two compared states relaxed and with the full k-points, the best other state lies 21 meV per Zn higher. Most of the moment lies outside the spheres of the atoms that count as magnetic, so these energies aren't couplings between those atoms' spins."]}}